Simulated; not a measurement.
{"formula": "Ag4Au2Bi3", "space_group": "C2/m", "property": "optical response and colour of a metal", "method": {"name": "r²SCAN", "program": "dft", "known_error": "In our tests on 21 metals, its reflectance near 633 nm missed the measured one by 4 percentage points in the median, but by 19 to 28 in copper, TiN and AuAl₂, and in an earlier test by 38 in VN."}, "notes": ["The spectrum is that of independent particles, without local fields or spin–orbit coupling. The free electrons' damping isn't calculated, but taken as 0.1 eV. The transitions between bands are smeared by 0.1 eV, and their lifetimes, which would smooth peaks and dips, are left out.", "A reflectance is a flat surface's at normal incidence, and the colour is that of its mirror reflection in daylight. They and ε are means over polarisations. The film is free-standing and has that mean ε, and the sunlight is AM1.5G. The sphere is far smaller than the wavelength, and a value for a range is a mean over photon energy.", "r²SCAN puts the filled d bands of Ag and Au too high, so any transitions from them begin too low, in a true metal by some tenths of an eV.", "The lowest plasmon is taken as the first energy at which ε₁ rises through zero with an ε₂ under 2, or under 5 if that zero is sharp. The strongest peak of energy loss can lie far higher. Over 8 eV ε₁ often grazes zero, so the plasmon can be many eV wide, and another zero could have counted. Its energy hasn't been tested against measurement."], "values": {"unscreened_plasma_energy_of_free_electrons_eV": 4.93, "least_unscreened_plasma_energy_over_polarisations_eV": 4.42, "polarisation_of_plasmon_and_onset": "in the direction in which the crystal conducts best", "lowest_plasmon_eV": 10.55, "interband_onset_eV": null, "reflectance_percent": {"450 nm": 65, "550 nm": 66, "633 nm": 67, "650 nm": 68}, "permittivity_at_633_nm": {"ε1": -12, "ε2": 25}, "interband_ε2": {"0.5 eV": 76, "0.75 eV": 55, "1 eV": 43, "1.25 eV": 41, "1.5 eV": 36, "2 eV": 24, "3 eV": 12, "5 eV": 4.9}, "plasmonic_quality_−ε1/ε2_at_633_nm": 0.48, "colour_CIELAB": {"L*": 85, "a*": 0, "b*": 1, "C*": 1}, "sunlight_absorbed_by_an_opaque_piece_percent": 31, "daylight_through_a_10_nm_film_percent": 18, "width_of_hyperbolic_range_eV": 0.0, "absorption_of_a_small_sphere_in_water_um2_per_um3": {"400 to 700 nm": 14, "700 to 1350 nm": 3.6}, "mean_interband_ε2_from_800_to_2500_nm": 48}, "structure": {"cell": {"a": 10.657, "b": 4.578, "c": 8.554, "beta": 105.02}, "sites": [["Ag", "4i", 0.0706, 0, 0.6703], ["Ag", "4i", 0.3041, 0, 0.9455], ["Au", "4i", 0.2638, 0, 0.2659], ["Bi", "2a", 0, 0, 0], ["Bi", "4i", 0.3761, 0, 0.6154]], "relaxed_in": "r²SCAN", "starting_structure": "a calculated one from the Alexandria database"}, "ground_state": {"method": "r²SCAN", "program": "dft", "energy_above_hull_meV_per_atom": 137, "magnetic_order": "none"}, "notes_on_the_results": {"notes": ["The free electrons' plasma energy is 4.93 eV (5.3 along b, 5.0 nearly perpendicular to the bc plane and 4.4 at 6° from c). The plasmon is given for light polarised in the direction in which the crystal conducts best. With the transitions between bands, the lowest plasmon lies at 10.55 eV, where that polarisation's ε₁ rises through zero and ε₂, with the free electrons' part, is 1.5.", "For light polarised in the direction in which the crystal conducts best, the ε₂ of the transitions between bands is already over 1 at 0.3 eV, the lowest energy that is looked at, so no onset is given. A clear window, in which it stays under 1 just above the plasmon, is looked for only where the plasmon lies under 5 eV.", "At 633 nm, depending on the polarisation, the reflectance runs from 65 to 69%, a contrast of 4 points.", "The absorption of a small sphere of it in water has no strong, clear peak between 0.5 and 5 eV, but rises to 110 μm² per μm³ by 5 eV. The sphere's plasmon needs ε₁ near −3.5 and a small ε₂."]}, "run_times": {"this_property": ["r²SCAN single point with independent-particle optics (9 atoms, 300 k-points, 139 bands, k·p interpolation between the k-points): 3.9 min on 4 vCPUs (Intel Xeon)."]}}